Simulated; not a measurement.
{"formula": "Ca3V2O8", "space_group": "C2/m", "property": "core-level binding energy in X-ray photoemission", "of": {"line": "Ca 2p3/2"}, "method": {"name": "HSE06 without the valence electrons' spin–orbit coupling, with a core electron taken out of one atom in a supercell of 52 atoms, and the valence electrons relaxed (ΔSCF)", "program": "dft", "known_error": "In our tests without moments, this calculation in HSE06 missed 25 measured lines of B to Ti by 0.45 eV on average, mostly on the low side."}, "notes": ["The hole leaves the supercell charged. The DFT code adds 0.64 eV for its periodic images, with the electrons' permittivity of 3.6 to 3.8 that it gives in r²SCAN.", "Counted from the valence band's top, an energy tells as much of that top as of the atom's charge, and a spectrum that is counted from the Fermi level would lie higher.", "The sites of Ca are numbered as the structure lists them, and a value without a site is the mean over its atoms.", "The energies are the calculation's own, with no measured line to set their scale. In the supercell, the DFT code's search for a lower state of the electrons was off. Satellites, vibrations and surfaces are left out.", "The remaining notes are on the crystal's structure and ground state.", "In our tests on thirteen oxides of pentavalent V, the gap in r²SCAN was from 13% narrower than the measured one to 30% wider, and more often wider."], "values": {"binding_energy_from_the_valence_band_top_eV": 343.12, "binding_energy_from_the_valence_band_top_by_site_eV": {"Ca1": 343.33, "Ca2": 343.02}, "counted_from": "the valence band's top"}, "structure": {"cell": {"a": 9.819, "b": 5.498, "c": 6.838, "beta": 114.37}, "sites": [["Ca", "2a", 0, 0, 0], ["Ca", "4i", 0.1763, 0, 0.5851], ["V", "4i", 0.3943, 0, 0.2079], ["O", "4i", 0.2577, 0, 0.3055], ["O", "4i", 0.3177, 0, 0.9387], ["O", "8j", -0.0013, 0.2407, 0.2947]], "relaxed_in": "r²SCAN", "starting_structure": "a calculated one from the Materials Project"}, "ground_state": {"method": "r²SCAN", "program": "dft", "energy_above_hull_meV_per_atom": 0, "magnetic_order": "none"}, "notes_on_the_results": {"notes": ["The same calculation in plain r²SCAN gives a mean of 346.32 eV. Part of that difference is the core's own, and alike in all of the element's crystals.", "The energies include +0.05 eV, by which a finer search of the k-points moves their zero in the ground state's own functional."]}, "run_times": {"this_property": ["HSE06 single point (13 atoms, 36 k-points): 66 s on 16 vCPUs (Intel Xeon).", "r²SCAN DFPT permittivity and Born charges with their ground state (13 atoms, 60 k-points): 1.7 min on 16 vCPUs (AMD EPYC).", "pydefect, image-charge correction: 2 s on 4 vCPUs (AMD EPYC).", "HSE06 ΔSCF core-level binding energy from a ground state and a spin-polarised core-hole run, 2 runs (52 atoms, 9 k-points): 7.8 to 13 min each on 16 vCPUs.", "r²SCAN single point (13 atoms, 36 k-points): 3 s on 4 vCPUs (AMD EPYC).", "r²SCAN ΔSCF core-level binding energy from a ground state and a spin-polarised core-hole run, 2 runs (52 atoms, 9 k-points): 20 to 53 s each on 16 vCPUs.", "Together these used 6.6 vCPU-hours."]}}